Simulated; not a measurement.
{"formula": "SrAu2InGa", "space_group": "I-4m2", "property": "optical response and colour of a metal", "method": {"name": "r²SCAN", "program": "dft", "known_error": "In our tests on 21 metals, its reflectance near 633 nm missed the measured one by 4 percentage points in the median, but by 19 to 28 in copper, TiN and AuAl₂, and in an earlier test by 38 in VN."}, "notes": ["The spectrum is that of independent particles, without local fields or spin–orbit coupling. The free electrons' damping isn't calculated, but taken as 0.1 eV. The transitions between bands are smeared by 0.1 eV, and their lifetimes, which would smooth peaks and dips, are left out.", "A reflectance is a flat surface's at normal incidence, and the colour is that of its mirror reflection in daylight. They and ε are means over polarisations. The film is free-standing and has that mean ε, and the sunlight is AM1.5G. The sphere is far smaller than the wavelength, and a value for a range is a mean over photon energy. The dip is the lowest clear local minimum from 390 to 750 nm, and its place is only rough.", "r²SCAN puts the filled d bands of Au too high, so any transitions from them begin too low, in a true metal by some tenths of an eV.", "The lowest plasmon is taken as the first energy at which ε₁ rises through zero with an ε₂ under 2, or under 5 if that zero is sharp. The strongest peak of energy loss can lie far higher. Over 8 eV ε₁ often grazes zero, so the plasmon can be many eV wide, and another zero could have counted. Its energy hasn't been tested against measurement."], "structure": {"cell": {"a": 4.427, "c": 11.899}, "sites": [["Sr", "2a", 0, 0, 0], ["Au", "4e", 0, 0, 0.3839], ["In", "2c", 0, 0.5, 0.25], ["Ga", "2d", 0, 0.5, 0.75]], "relaxed_in": "r²SCAN", "starting_structure": "a calculated one from the Alexandria database"}, "values": {"unscreened_plasma_energy_of_free_electrons_eV": 5.94, "least_unscreened_plasma_energy_over_polarisations_eV": 5.01, "polarisation_of_plasmon_and_onset": "across c", "lowest_plasmon_eV": 10.51, "interband_onset_eV": null, "reflectance_percent": {"450 nm": 60, "550 nm": 71, "633 nm": 71, "650 nm": 70}, "permittivity_at_633_nm": {"ε1": -14, "ε2": 17}, "dip_in_reflectance": {"wavelength_nm": 400, "reflectance_percent": 41}, "interband_ε2": {"0.5 eV": 49, "0.75 eV": 27, "1 eV": 20, "1.25 eV": 29, "1.5 eV": 24, "2 eV": 15, "3 eV": 5.5, "5 eV": 5.3}, "plasmonic_quality_−ε1/ε2_at_633_nm": 0.87, "colour_CIELAB": {"L*": 87, "a*": -3, "b*": 10, "C*": 10}, "sunlight_absorbed_by_an_opaque_piece_percent": 30, "daylight_through_a_10_nm_film_percent": 32, "width_of_hyperbolic_range_eV": 0.0, "absorption_of_a_small_sphere_in_water_um2_per_um3": {"400 to 700 nm": 28, "700 to 1350 nm": 4.5}, "mean_interband_ε2_from_800_to_2500_nm": 28}, "ground_state": {"method": "r²SCAN", "program": "dft", "energy_above_hull_meV_per_atom": 46, "magnetic_order": "none"}, "notes_on_the_results": {"notes": ["The free electrons' plasma energy is 5.94 eV (6.4 across c and 5.0 along c). The plasmon is given for light polarised across c, where the crystal conducts best. With the transitions between bands, the lowest plasmon lies at 10.51 eV, where that polarisation's ε₁ rises through zero and ε₂, with the free electrons' part, is 1.4.", "Up to 8 eV, the mean ε₂ of the transitions between bands has local peaks of 30 at 1.3 eV and 7.6 at 3.4 eV. For light polarised across c, the ε₂ of the transitions between bands is already over 1 at 0.3 eV, the lowest energy that is looked at, so no onset is given. A clear window, in which it stays under 1 just above the plasmon, is looked for only where the plasmon lies under 5 eV.", "At 633 nm, depending on the polarisation, it reflects 72% across c and 69% along c, a contrast of 3 points.", "Between 0.5 and 5 eV, a small sphere of it in water absorbs with its most prominent peak at 2.92 eV, where its cross-section for each volume is 59 μm² per μm³ and ε is −3.7 + 5.0i for the polarisation that absorbs most. By 5 eV that cross-section has risen further, to 80. The sphere's plasmon needs ε₁ near −3.5 and a small ε₂.", "From 3.53 eV to 3.77 eV, ε₁ is negative for one polarisation and positive for another, and that is the widest of several such stretches. But to count as hyperbolic it has to be larger in size than ε₂ in both, and no such range is 0.05 eV wide. Within that stretch it comes nearest at 3.60 eV, where ε is −3.2 + 6.8i across c and 0.44 + 8.2i along c."]}, "run_times": {"this_property": ["r²SCAN single point with independent-particle optics (5 atoms, 512 k-points, 78 bands, k·p interpolation between the k-points): 50 s on 4 vCPUs (AMD EPYC)."]}}